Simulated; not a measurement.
{"formula": "Sr4Ru4O11", "space_group": "P1", "property": "Mössbauer parameters", "of": {"nucleus": "99Ru"}, "method": {"name": "r²SCAN", "program": "dft", "known_error": "In our tests its isomer shifts missed 11 measured ones by 0.06 mm/s on average, of a range of 1.9."}, "notes": ["The parameters are for atoms at rest. Velocities are for the γ ray of 89.4 keV. The coupling is eQVzz, for the excited level's tabulated quadrupole moment Q of +231 mb (Stone, IAEA, INDC(NDS)-0833, 2021). A site's number counts its element's sites in the structure's order.", "The hyperfine field rests on the calculated magnetic order, leaves out its orbital and dipolar parts, which can be as large, and isn't given as a value. In our tests on two oxides, with parallel spins, it was 0.9 and 2.9 times the measured one.", "The isomer shift is against Ru metal, from the density at the nucleus by a straight line that is fitted to the measured shifts of 11 sites. Four of those are complex ions, which we calculated in salts of our own choice. We haven't compared this nucleus's calculated couplings with measured ones.", "The gradients are those of the magnetic state, whose order, uneven filling of the orbitals or slight distortion can give a site a gradient or an asymmetry that the structure's symmetry forbids.", "The gradient at Ru depends on how its open d shell is filled, which spin–orbit coupling, left out here, can change. In our tests on four salts of Fe with nearly degenerate d orbitals, the splittings were mostly 1.6 to 3 times too large.", "Where the asymmetry is near 1, the signs and Vzz's axis say little.", "The remaining notes are on the crystal's structure and ground state.", "Without a U, r²SCAN can turn an insulating oxide or halide with moments into a metal.", "r²SCAN can give a metal moments that are too large, or that the real one lacks, and can choose the wrong order."], "caution": "The crystal's structure or ground state is in some doubt; see the notes after the results.", "structure": {"cell": {"a": 5.564, "b": 5.57, "c": 7.833, "alpha": 90.31, "beta": 89.63, "gamma": 90.47}, "sites": [["Sr", "1a", 0, 0, 0], ["Sr", "1a", 0.0138, -0.0119, 0.498], ["Sr", "1a", 0.4761, 0.4753, 1.0025], ["Sr", "1a", 0.4897, 0.4635, 0.4961], ["Ru", "1a", -0.0152, 0.4887, 0.749], ["Ru", "1a", -0.0143, 0.4842, 0.249], ["Ru", "1a", 0.4969, 0.973, 0.2493], ["Ru", "1a", 0.5064, 0.9667, 0.7492], ["O", "1a", -0.0589, 0.456, 0.9945], ["O", "1a", 0.2116, 0.7582, 0.2155], ["O", "1a", 0.24, 0.736, 0.7885], ["O", "1a", 0.2686, 0.2562, 0.2507], ["O", "1a", 0.2418, 0.2404, 0.7477], ["O", "1a", 0.4692, 0.9271, 0.5036], ["O", "1a", 0.542, 0.0052, 0.9952], ["O", "1a", 0.7027, 0.69, 0.2473], ["O", "1a", 0.7473, 0.2226, 0.7098], ["O", "1a", 0.7705, 0.1983, 0.2827], ["O", "1a", 1.0118, 0.5334, 0.5034]], "relaxed_in": "r²SCAN", "starting_structure": "a calculated one from the Open Quantum Materials Database"}, "values": {"sites": {"Ru1": {"isomer_shift_mm_per_s": -0.35, "quadrupole_coupling_mm_per_s": -0.33, "Vzz_1e21_V_per_m2": -4.26, "asymmetry": 0.12, "Vzz_axis": "towards a neighbouring O", "contact_hyperfine_field_T": null}, "Ru2": {"isomer_shift_mm_per_s": -0.4, "quadrupole_coupling_mm_per_s": 0.11, "Vzz_1e21_V_per_m2": 1.36, "asymmetry": 0.94, "Vzz_axis": "at 88° to its shortest bond (to O)", "contact_hyperfine_field_T": null}, "Ru3": {"isomer_shift_mm_per_s": -0.39, "quadrupole_coupling_mm_per_s": 0.12, "Vzz_1e21_V_per_m2": 1.61, "asymmetry": 0.71, "Vzz_axis": "at 87° to its shortest bond (to O)", "contact_hyperfine_field_T": null}, "Ru4": {"isomer_shift_mm_per_s": -0.33, "quadrupole_coupling_mm_per_s": -0.14, "Vzz_1e21_V_per_m2": -1.84, "asymmetry": 0.2, "Vzz_axis": "towards a neighbouring O", "contact_hyperfine_field_T": null}}, "mean_isomer_shift_mm_per_s": -0.37}, "ground_state": {"method": "r²SCAN", "program": "dft", "energy_above_hull_meV_per_atom": 98, "magnetic_order": "ferromagnetic"}, "notes_on_the_results": {"notes": ["At Ru1 the calculation gives a contact hyperfine field of −35.1 T, counted as positive along the crystal's net spin moment.", "At Ru2, a coarser mesh of k-points changes the quadrupole coupling by 0.01 mm/s.", "At Ru2 the calculation gives a contact hyperfine field of −27.9 T, counted as positive along the crystal's net spin moment.", "At Ru3, a coarser mesh of k-points changes the quadrupole coupling by 0.01 mm/s.", "At Ru3 the calculation gives a contact hyperfine field of −28.5 T, counted as positive along the crystal's net spin moment.", "At Ru4 the calculation gives a contact hyperfine field of −32.3 T, counted as positive along the crystal's net spin moment.", "By Löwdin's projections, Ru1's d orbitals hold 6.39 electrons, and dxy + dx²−y² − (dxz + dyz)/2 − dz² is +0.02, with z along the axis of Vzz; Ru3's d orbitals hold 6.31 electrons, and dxy + dx²−y² − (dxz + dyz)/2 − dz² is +0.08, with z along the axis of Vzz; Ru4's d orbitals hold 6.39 electrons, and dxy + dx²−y² − (dxz + dyz)/2 − dz² is +0.19, with z along the axis of Vzz. These counts move charge from anions to cations, so they compare only between sites with like neighbours, and to about 0.03 electron. A positive imbalance makes Vzz more positive, but uneven p orbitals, which aren't counted, often outweigh it.", "The remaining notes are on the crystal's structure and ground state.", "The crystal's relaxation moved far from the starting structure.", "The crystal's structure is within 0.1 Å of space group C2.", "Another structure of this formula, one built by analogy with a form of Sr₄Fe₄O₁₁, in space group Cmmm, lies 8 meV per atom below the crystal.", "The ground state leaves out spin–orbit coupling, which is strong on Ru, and can change or remove the moments, and with them the order and any gap."]}, "run_times": {"this_property": ["r²SCAN single point with electric field gradients, 2 runs (19 atoms, spin-polarised): 2.6 min (378 k-points) and 5.3 min (768 k-points) on 16 vCPUs (AMD EPYC).", "r²SCAN single point (19 atoms, 400 k-points, spin-polarised): 3.8 min on 16 vCPUs (AMD EPYC).", "Together these used 3.1 vCPU-hours."]}}